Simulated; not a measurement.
{"step": "CH3OH* → CH3O* + H*", "face": "Rh(211)", "about": "Part of a network of reactions for the thermal atomic layer deposition of Rh on itself. The slab was cut from the crystal at rev-vdW-DF2's lattice (a = 3.811 Å), and is 8.4 Å thick, with its lowest 50% of atoms held. It has (111) terraces three atoms wide, between (100) steps. In rev-vdW-DF2's tests of this slab with Cl, CO and an adatom, a finer k-mesh than the energies' moved an energy of adsorption by up to 0.02 eV (1.3%), a wider cell (where the site was the same) by 0.006 eV (0.4%), and more held layers by 0.03 eV (1.7%), where the percentages are of those energies' mean size. The clean slab has no moment in rev-vdW-DF2, but r²SCAN+rVV10 has a magnetic state that is 2 meV an atom lower, which isn't used.", "method": "Plane-wave PAW DFT in our DFT code. rev-vdW-DF2 made the structures and vibrations, from starts that learned potentials proposed, and r²SCAN+rVV10, optB88-vdW and RPBE are single points on those structures. optB88-vdW is close kin to rev-vdW-DF2, so their agreement shows little, and RPBE has no dispersion, so it binds large fragments too weakly. A star marks what is adsorbed. Each fragment is alone in its cell on a clean face, where a film that grows is crowded and rough. Energies are electronic, with no zero-point energy unless they say so. The slab is Rh72, with its lowest 36 atoms held, in a cell of 1.07 nm² by 25 Å, with a dipole correction. Its k-mesh is 2×2 shifted for structures and 3×3 for energies, which are extrapolated from a Gaussian smearing of 0.2 eV. Each energy had a search for lower electronic states. rev-vdW-DF2's also tested for a magnet, and the other methods have spin only where it found one. Wavenumbers are with the slab held still, so by the reduced mass the stretch of a bond to one of its atoms is too low, by up to about half where that atom is much the lighter. Reactants and products are each at their lowest found, and apart, from runs that aren't among those timed here. Free molecules and solids were relaxed in rev-vdW-DF2 too, in cells and meshes of their own, and each method has one cutoff for them and the slab. Atoms count as bonded within 1.22 times the sum of their covalent radii plus 0.1 Å, and hollows of different stacking aren't told apart.", "search": "The learned potential PET-MAD began 18 scans and 40 guesses with the bonds half made, and refined the lowest, which it also tried at 24 other places. Another learned potential climbed from 32 copies of the lowest tops. DFT tried 2 of the lowest paths, and a lower one may exist. Moves between sites and conformers are taken to be faster than the step. One calculator jumped between all these structures, which is the likely cause of any warning on its trajectory's energy.", "known_errors": ["Against 15 barriers of small molecules on Ru, Rh, Ir and NiAl, derived from measurements (three are those of functionals that match molecular beams, one of them RPBE), the mean absolute error was 0.41 eV (46% of the mean size) in rev-vdW-DF2, 0.50 (55%) in r²SCAN+rVV10, 0.35 (39%) in optB88-vdW and 0.16 (18%) in RPBE. On average rev-vdW-DF2 put the 7 from the gas 0.56 eV (77%) too low, the 5 splittings on the surface 0.29 eV (31%) too low and the 3 recombinations 0.28 eV (22%) too high. In rev-vdW-DF2, 29 differences between them of over 0.2 eV (0.87 on average) were 58% off, and 86% had the right sign. So rev-vdW-DF2 missed our pass mark (0.2 eV and 25%, with differences under 50% off and 85% right in sign). RPBE met it. Trends between faces are barely tested. No measured case had a halogen, a precursor or a large ligand, or was on Mo or a silicide.", "A random 162 steps were searched again on PET-MAD alone, about three times as hard and from another seed. In rev-vdW-DF2 its top was over 0.1 eV lower (about 14% of a typical barrier) in 24, and that much higher in 11. Only 10 of the lower ones were converged saddles that lead to the products, and those were at most 0.5 eV lower.", "As a test of the program alone, VASP made r²SCAN+rVV10 single points on the same structures for 1099 steps of smaller fragments without spin. Its barriers differed from our DFT code's by a mean 0.004 eV (0.6% of their mean size), and by at most 0.03."], "outcome": "The top is a saddle that was converged on DFT's forces, with a negative curvature along its mode. DFT relaxations from its two sides gave the structures before and after it. Those could stop at 0.05 eV/Å, so either may be a shelf and no true minimum.", "top_above_the_reactants_eV": {"rev-vdW-DF2": 0.51, "r²SCAN+rVV10": 0.54, "optB88-vdW": 0.58, "RPBE": 0.71, "range": "0.20 eV, 34% of their mean size (0.07 eV without RPBE)"}, "top_above_the_free_molecule_eV": {"rev-vdW-DF2": -0.31, "r²SCAN+rVV10": -0.44, "optB88-vdW": -0.28, "RPBE": 0.51, "range": "0.95 eV, 247% of their mean size (0.16 eV without RPBE)", "signs": "differ, but only by RPBE's"}, "reaction_energy_eV": {"rev-vdW-DF2": -0.51, "r²SCAN+rVV10": -0.6, "optB88-vdW": -0.51, "RPBE": -0.41, "range": "0.19 eV, 37% of their mean size (0.09 eV without RPBE)", "signs": "agree"}, "rates": {"about": "By transition-state theory, at kT/h over the highest in free energy of the top and the two sides, with no tunnelling, diffusion or count of equivalent paths. Where two fragments meet, a constant is per site, and is to be multiplied by both coverages. The adsorbate's atoms vibrate harmonically on a rigid slab, with imaginary modes and those under 50 cm⁻¹ raised to that, which understates the entropy of what is loosely bound.", "°C": [200, 300, 400], "forward": {"rev-vdW-DF2_zero_point_change_to_the_top_eV": -0.23, "rev-vdW-DF2_prefactor_over_the_top_at_300_°C_per_s": "2.4e+12", "log10_rate_constant_per_s": {"rev-vdW-DF2": [9.2, 9.9, 10.3], "r²SCAN+rVV10": [9.0, 9.6, 10.1], "optB88-vdW": [8.6, 9.3, 9.8], "RPBE": [7.1, 8.1, 8.8], "range": [2.1, 1.8, 1.5], "range_without_RPBE": [0.6, 0.6, 0.5]}}, "backward": {"rev-vdW-DF2_zero_point_change_to_the_top_eV": -0.09, "rev-vdW-DF2_prefactor_over_the_top_at_300_°C_per_s": "1.5e+13", "log10_rate_constant_per_s": {"rev-vdW-DF2": [3.1, 4.9, 6.2], "r²SCAN+rVV10": [1.9, 3.9, 5.4], "optB88-vdW": [2.4, 4.4, 5.8], "RPBE": [2.1, 4.1, 5.5], "range": [1.2, 1.0, 0.8], "range_without_RPBE": [1.2, 1.0, 0.8]}}, "from_the_gas": {"about": "Of an ideal gas that is trapped at every collision, and then either leaves or takes this step, on 15 sites a nm².", "collisions_per_site_and_s_at_10_Pa": [14000.0, 13000.0, 12000.0], "log10_chance_per_collision": {"rev-vdW-DF2": [0.0, -0.1, -0.2], "r²SCAN+rVV10": [0.0, 0.0, 0.0], "optB88-vdW": [0.0, -0.1, -0.3], "RPBE": [-7.2, -6.4, -5.8], "range": [7.2, 6.4, 5.8], "range_without_RPBE": [0.0, 0.1, 0.3]}}}, "in_rev-vdW-DF2": {"apart": {"CH3OH*": "O to 1 Rh", "CH3O*": "O to 2 Rh", "H*": "H to 2 Rh"}, "along_the_path": {"before": {"eV_against_the_top_on_the_structures_mesh": -0.45, "parting_O5–H6_Å": 0.99, "bonded": "O to 2 Rh"}, "top": {"eV_against_the_top_on_the_structures_mesh": 0.0, "parting_O5–H6_Å": 1.38, "bonded": "O to 2 Rh"}, "after": {"eV_against_the_top_on_the_structures_mesh": -0.87, "parting_O5–H6_Å": 3.06, "bonded": "O to 2 Rh; H to 3 Rh"}}, "at_the_top": {"bonds_to_the_slab_Å": {"O5–Rh(s)": [2.17, 2.17]}, "own_bonds_Å": {"C1–H2": 1.1, "C1–H3": 1.1, "C1–H4": 1.1, "C1–O5": 1.44}, "bader_charge_e": -0.24, "bader_charges_e": {"C1": 0.46, "H2": 0.03, "H3": 0.03, "H4": 0.03, "O5": -0.98, "H6": 0.2}, "work_function_eV": {"clean": 5.15, "with_it": 4.67}, "d_band_centre_of_the_bonded_atoms_when_clean_eV": -1.6, "largest_move_of_a_slab_atom_Å": 0.06, "wavenumbers_cm-1": "1212i 78 99 113 225 280 298 337 857 960 1122 1127 1399 1429 1430 2929 3006 3021", "structure_Å": "C1 0.00 0.00 2.44; H2 1.08 -0.09 2.60; H3 -0.32 1.04 2.60; H4 -0.54 -0.67 3.12; O5 -0.30 -0.37 1.08; H6 0.31 0.38 0.09; Rh(s) -2.20 -0.50 0.05; Rh(s) -0.05 -2.26 0.05"}}, "notes": ["No barrier was sought between the gas and its adsorbed state."], "run_times": ["a search for a fragment's poses with the learned potential PET-MAD (78 atoms): 266 s on 16 vCPUs (Intel Xeon).", "a search for a step's saddles with the learned potential PET-MAD (78 atoms): 637 s on 16 vCPUs (Intel Xeon).", "rev-vdW-DF2 search for a saddle and its ends in our DFT code, with the learned potential PET-MAD choosing the steps (78 atoms): 4,322 s on 16 vCPUs (Intel Xeon).", "rev-vdW-DF2 relaxation of a slab in our DFT code (72 atoms): 34 s on 16 vCPUs (AMD EPYC).", "rev-vdW-DF2 single point on a slab in our DFT code, with a search for lower electronic states, 3 runs (72 to 78 atoms): 25 to 438 s each on 16 vCPUs (AMD EPYC).", "r²SCAN+rVV10 single point on a slab in our DFT code, with a search for lower electronic states, 2 runs (72 to 78 atoms): 122 to 137 s each on 16 vCPUs (AMD EPYC).", "optB88-vdW single point on a slab in our DFT code, with a search for lower electronic states, 2 runs (72 to 78 atoms): 38 to 118 s each on 16 vCPUs (AMD EPYC, Intel Xeon).", "RPBE single point on a slab in our DFT code, with a search for lower electronic states, 2 runs (72 to 78 atoms): 29 to 121 s each on 16 vCPUs (AMD EPYC, Intel Xeon).", "searches for saddles and their ends with a learned potential, and not DFT (78 atoms): 34 s on one shared H100.", "rev-vdW-DF2 force constants of an adsorbate by finite differences in our DFT code (78 atoms): 601 s on 16 vCPUs (AMD EPYC)."]}